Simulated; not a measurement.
{"formula": "SrCa4O5", "space_group": "C2/m", "property": "point defect", "of": {"defect": "Li on Sr's site"}, "method": {"name": "HSE06 supercell at one k-point, with the atoms held where r²SCAN left them after a search in PBEsol, and corrected for its size", "program": "VASP 6.6.1, with our DFT code for the band gap and the permittivities, and pydefect 0.10.1 for the correction", "known_error": "Only two deep acceptors' levels were checked, which were 0.06 and 0.13 eV deeper than measured; it binds localised holes less deeply than our study in r²SCAN, by up to 2 eV in the widest gaps."}, "notes": ["Charges from +1 to −1 were calculated, in a supercell of 80 atoms whose images lie 10.9 Å apart. There, at one mean-value k-point, away from Γ, VASP relaxed ten defect structures with PBEsol, and then, with r²SCAN, the best at each charge that the defect held. A relaxation stops, often at its first step in the second functional, once it is predicted to gain under 4 meV more in the first or 8 meV in the second, and that gain is counted. One that runs out of steps may have up to 50 meV left. The size correction (after Kumagai and Oba) uses a static permittivity of 15.0 to 16.1 by axis.", "This Li has no valence electron left to give once the defect's charge is −1, so at +1 the further holes are on the host's atoms. Only the nearest neighbours are listed, so longer bonds may be left out.", "The remaining notes are on the crystal's structure and ground state.", "The gap in r²SCAN is typically 20 to 30% too narrow, by our tests."], "caution": "Some of these results are doubtful; see the notes after them.", "values": {"host_band_gap_eV": 5.16, "stable_charges": null, "transition_levels": [{"charges": "+1/0", "above_valence_band_eV": null, "below_conduction_band_eV": null}, {"charges": "0/-1", "above_valence_band_eV": null, "below_conduction_band_eV": null}]}, "structure": {"cell": {"a": 11.429, "b": 3.44, "c": 8.452, "beta": 119.49}, "sites": [["Sr", "2a", 0, 0, 0], ["Ca", "4i", 0.1979, 0, 0.7962], ["Ca", "4i", 0.399, 0, 0.5952], ["O", "2c", 0, 0, 0.5], ["O", "4i", 0.2039, 0, 0.3082], ["O", "4i", 0.3951, 0, 0.1074]], "relaxed_in": "r²SCAN", "starting_structure": "a calculated one from the Alexandria database"}, "ground_state": {"method": "r²SCAN", "program": "our DFT code", "energy_above_hull_meV_per_atom": 20, "magnetic_order": "none"}, "notes_on_the_results": {"notes": ["VASP then ran HSE06 on three of the defect's structures and on the perfect cell, with the atoms held. Those are the states that were stable in r²SCAN or might become so, and the hybrid hasn't tested any other charge. The valence-band top is the perfect cell's highest level, moved by r²SCAN's step from its k-point to the true top, and the gap of 5.2 eV is HSE06's by our DFT code.", "As the Fermi level rises through the gap, the defect's charge seems to go from +1 to 0, then −1. (+1/0) isn't settled: at a charge of 0, the study in r²SCAN, with self-interaction taken out, traps its hole, and the hybrid binds it less than that study does, and by under 0.6 eV if at all, on a structure from that study. The charge of +1 may not be stable at all, since the state at a charge of 0 may lie lower. (0/−1) isn't settled: at a charge of 0, the study in r²SCAN, with self-interaction taken out, traps its hole, and the hybrid binds it less than that study does, and by under 0.6 eV if at all, on a structure from that study. Whatever that state's energy, the charges +1 and −1 cross 0.42 eV above the valence-band top and 4.75 eV below the conduction-band bottom, so the acceptor level is at least that deep.", "Counting from the valence-band top, the study from r²SCAN's energies, in the same gap, has (0/−1) at 0.91 eV. That study's energy at a charge of 0 isn't plain r²SCAN's, whose self-interaction tends to spread a carrier. The trapped hole's energy is taken from its orbital, as calculated in the same structure without that carrier.", "At a charge of −1, it has 4 O at 2.19 to 2.57 Å, where Sr had 6 O at 2.50 Å (of which 2 O are now 2.79 Å away), and lies 0.3 Å off the site. At a charge of +1, it has 5 O at 1.96 to 2.46 Å, where Sr had 6 O at 2.50 Å (of which 1 O is now 2.81 Å away), and lies 0.4 Å off the site, and one O atom has moved 1.2 Å towards the defect's site, and two O have formed a bond of 1.55 Å.", "At a charge of +1, HSE06 leaves a force of 0.8 eV/Å, net of any in the perfect cell, on an atom, so that state might gain up to some tenths of an eV by relaxing. With self-interaction taken out, the study in r²SCAN traps a hole 0.91 eV from the valence-band top, at a charge of 0. Methods can differ by half an eV or more on such a carrier, even on one structure.", "These further numbers aren't settled. A state at a charge of 0 isn't counted, since a carrier is bound less than in r²SCAN with its self-interaction taken out. If it is counted, then by HSE06's own states, at +1, 0 and −1, (+1/0) lies 0.37 eV above the valence-band top, and (0/−1) lies 0.46 eV above the valence-band top.", "No starting structure put a second hole into the first one's distortion, so a state with two may lie lower than any here, which would deepen its level or add one.", "HSE06 often makes so wide a gap too narrow, by a few tenths of an eV or, in the widest, by over 2 eV, so levels may lie further from one edge or both than is given, and one just inside the true gap may be missed."]}, "run_times": {"this_property": ["Our DFT code, r²SCAN single point (10 atoms, 81 k-points): 8 s on 4 vCPUs (AMD EPYC).", "Our DFT code, HSE06 single point (10 atoms, 36 k-points): 27 s on 16 vCPUs (AMD EPYC).", "Our DFT code, r²SCAN single point with band energies (10 atoms, 144 k-points, bands at 4 k-points): 10 s on 4 vCPUs (AMD EPYC).", "Our DFT code, r²SCAN DFPT Γ-point phonons, permittivity and Born charges with their ground state (10 atoms, 81 k-points, further k-points of its own for the field's response): 19 s on 16 vCPUs (AMD EPYC).", "pydefect, finite-size charge corrections, 19 runs: 2 to 3 s each on 4 vCPUs, summing to 40 s.", "Its runs, timed or not, include those on the perfect crystal, and the semilocal search for the defect's structures."]}}